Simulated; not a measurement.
{"formula": "NaLiIn2Te4", "space_group": "I-4", "property": "orbital make-up of the electronic states", "method": {"name": "r²SCAN+rVV10, with Löwdin's projections of the states", "program": "our DFT code", "known_error": "In our tests on 61 crystals, our DFT code and VASP agreed within 0.05 eV on a centre and 1 point on a share nine times in ten, but another choice of orbitals often changes a share by 10 to 60% of itself, and typically moves a centre by 0.1 eV, or by 0.3 for an early metal's d and 0.7 for a metal's p."}, "notes": ["Our DFT code projects the states on free atoms' orbitals, made orthogonal by Löwdin's method, and our own script averages over energy, so counts and shares are approximate.", "A shell's centre is the mean energy of the middle 80% of its filled states, over all its element's atoms, and its marks are the means around their 10% and 90% points. Its count includes its share of the bonds, so a formally empty shell has one too.", "Energies are from the valence-band top, and states are counted down to −17 eV. A shell may have gaps between its marks, so its centre is a mean and needn't be a level. Weight in a distant band can pull a mark far out, and the centre too.", "The shares of the highest filled and the lowest empty state are means over any states that are degenerate with them. Those within 0.3 eV can differ, since a flatter band nearby can outweigh that state.", "The rest of the states lies in shells that aren't named, such as most elements' outer s, or in no orbital, as between the atoms. Most metals' empty p shells aren't projected on, so their neighbours' counts and shares take in part of that weight.", "These states are calculated without spin–orbit coupling, which would split In 5p and Te 5p.", "The remaining notes are on the crystal's structure and ground state.", "The gap in r²SCAN+rVV10 is typically 20 to 30% too narrow, by our tests.", "With spin–orbit coupling a gap in r²SCAN+rVV10 is usually too narrow, so it needn't be nearer the real one than the gap without."], "structure": {"cell": {"a": 6.772, "c": 12.32}, "sites": [["Na", "2a", 0, 0, 0], ["Li", "2c", 0, 0.5, 0.25], ["In", "2b", 0, 0, 0.5], ["In", "2d", 0, 0.5, 0.75], ["Te", "8g", 0.2365, 0.2368, 0.3678]], "relaxed_in": "r²SCAN+rVV10", "starting_structure": "a calculated one from the Open Quantum Materials Database"}, "values": {"filled_shells": {"In 5s": {"electrons_per_atom": 1.1, "centre_eV": -5.56, "lower_mark_eV": -10.6, "upper_mark_eV": -3.9}, "In 5p": {"electrons_per_atom": 1.7, "centre_eV": null, "lower_mark_eV": null, "upper_mark_eV": -1.2}, "Te 5s": {"electrons_per_atom": 1.7, "centre_eV": -10.19, "lower_mark_eV": -10.8, "upper_mark_eV": -8.0}, "Te 5p": {"electrons_per_atom": 4.6, "centre_eV": -1.46, "lower_mark_eV": -3.7, "upper_mark_eV": -0.4}}, "shares_within_0.3_eV_of_the_valence_band_top_percent": {"Te 5p": 97, "In 5p": 1, "the rest": 2}, "shares_within_0.3_eV_of_the_conduction_band_bottom_percent": {"Te 5p": 37, "In 5s": 33, "Te 5s": 11, "In 5p": 5, "the rest": 13}, "shares_of_the_highest_filled_state_percent": {"Te 5p": 98, "In 5p": 1, "the rest": 2}, "shares_of_the_lowest_empty_state_percent": {"In 5s": 30, "Te 5p": 28, "Te 5s": 20, "the rest": 23}}, "ground_state": {"method": "r²SCAN+rVV10", "program": "our DFT code", "energy_above_hull_meV_per_atom": 25, "magnetic_order": "none"}, "notes_on_the_results": {"notes": ["Part of In 5p lies far down, among the s bands, which pull its lower mark down to −10.2 eV, and can pull its centre too, which comes out at −3.83 eV, so neither is given as a value."]}, "run_times": {"this_property": ["Our DFT code, r²SCAN+rVV10 single point with density of states (8 atoms, 5×5×5 k-mesh, 10×10×10 k-mesh for the density of states): 33 s on 16 vCPUs (Intel Xeon)."]}}